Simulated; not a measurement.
{"formula": "La4Ge3S12", "space_group": "R3c", "property": "infrared spectrum", "method": {"name": "r²SCAN, from the harmonic vibrations at Γ and the Born charges", "program": "dft", "known_error": "In our tests of r²SCAN on 200 measured infrared and Raman lines of 41 crystals, half of the frequencies were within 1.6% and nine in ten within 7%, soft ones worst, but no intensity was compared with a measurement."}, "notes": ["By symmetry, the optical modes are 18A1 + 37E, seen in both Raman and infrared spectra; and 19A2, seen in neither.", "Only a few kinds of bond are examined in naming a mode's motion, so it may also stretch others.", "The lines are at their harmonic, transverse frequencies. Stability away from Γ wasn't calculated. Intensities are areas, averaged over directions and for a mole of the formula as it's written. A relative one has the largest as 100, and is null where symmetry forbids the line. Brackets give the direction of the field that is absorbed. Only the main shares of the kinetic energy are given.", "The remaining notes are on the crystal's structure and ground state.", "The gap in r²SCAN is typically 20 to 30% too narrow, by our tests."], "caution": "Some of these results are doubtful; see the notes after them.", "structure": {"cell": {"a": 19.599, "c": 8.142}, "sites": [["La", "6a", 0, 0, 0], ["La", "18b", 0.0032, 0.2311, 0.2056], ["Ge", "18b", 0.1462, 0.4667, 0.3222], ["S", "18b", 0.0633, 0.3946, 0.5182], ["S", "18b", 0.0857, 0.2011, 0.501], ["S", "18b", 0.1242, 0.0606, 0.7506], ["S", "18b", 0.1539, 0.3794, 0.1645]], "relaxed_in": "r²SCAN", "starting_structure": "a calculated one from the Materials Project"}, "values": {"infrared_active_lines": 55, "strongest_line_cm-1": 231, "its_intensity_km_per_mol": 1095, "total_intensity_km_per_mol": 8252, "highest_polar_longitudinal_frequency_cm-1": 422, "lines": [{"frequency_cm-1": 22, "symmetry": "E (⊥ c)", "relative_intensity": 9, "raman_active": true, "kinetic_energy": "La 72%, S 22%"}, {"frequency_cm-1": 45, "symmetry": "E (⊥ c)", "relative_intensity": 0, "raman_active": true, "kinetic_energy": "La 83%"}, {"frequency_cm-1": 48, "symmetry": "A2", "relative_intensity": null, "raman_active": false, "kinetic_energy": "La 72%"}, {"frequency_cm-1": 56, "symmetry": "A1 (∥ c)", "relative_intensity": 9, "raman_active": true, "kinetic_energy": "La 83%, S 15%"}, {"frequency_cm-1": 58, "symmetry": "E (⊥ c)", "relative_intensity": 0, "raman_active": true, "kinetic_energy": "La 67%, S 24%"}, {"frequency_cm-1": 59, "symmetry": "A2", "relative_intensity": null, "raman_active": false, "kinetic_energy": "La 54%, S 27%, Ge 19%"}, {"frequency_cm-1": 69, "symmetry": "E (⊥ c)", "relative_intensity": 2, "raman_active": true, "kinetic_energy": "La 63%, S 27%"}, {"frequency_cm-1": 77, "symmetry": "A2", "relative_intensity": null, "raman_active": false, "kinetic_energy": "S 56%, La 31%"}, {"frequency_cm-1": 78, "symmetry": "A1 (∥ c)", "relative_intensity": 0, "raman_active": true, "kinetic_energy": "La 77%, S 19%"}, {"frequency_cm-1": 81, "symmetry": "E (⊥ c)", "relative_intensity": 0, "raman_active": true, "kinetic_energy": "La 54%, S 27%, Ge 19%"}, {"frequency_cm-1": 88, "symmetry": "E (⊥ c)", "relative_intensity": 5, "raman_active": true, "kinetic_energy": "La 77%, S 16%"}, {"frequency_cm-1": 91, "symmetry": "A1 (∥ c)", "relative_intensity": 0, "raman_active": true, "kinetic_energy": "La 71%"}, {"frequency_cm-1": 94, "symmetry": "A2", "relative_intensity": null, "raman_active": false, "kinetic_energy": "La 43%, S 30%, Ge 27%"}, {"frequency_cm-1": 95, "symmetry": "E (⊥ c)", "relative_intensity": 0, "raman_active": true, "kinetic_energy": "La 40%, Ge 32%, S 28%"}, {"frequency_cm-1": 97, "symmetry": "E (⊥ c)", "relative_intensity": 26, "raman_active": true, "kinetic_energy": "S 62%, La 23%"}, {"frequency_cm-1": 100, "symmetry": "A2", "relative_intensity": null, "raman_active": false, "kinetic_energy": "S 62%, Ge 19%, La 19%"}, {"frequency_cm-1": 103, "symmetry": "E (⊥ c)", "relative_intensity": 4, "raman_active": true, "kinetic_energy": "S 54%, La 24%, Ge 22%"}, {"frequency_cm-1": 111, "symmetry": "A1 (∥ c)", "relative_intensity": 7, "raman_active": true, "kinetic_energy": "S 55%, Ge 40%", "motion": "shifts GeS₄ groups"}, {"frequency_cm-1": 115, "symmetry": "E (⊥ c)", "relative_intensity": 11, "raman_active": true, "kinetic_energy": "Ge 43%, S 38%, La 19%", "motion": "shifts GeS₄ groups"}, {"frequency_cm-1": 116, "symmetry": "A1 (∥ c)", "relative_intensity": 7, "raman_active": true, "kinetic_energy": "S 53%, Ge 38%"}, {"frequency_cm-1": 120, "symmetry": "E (⊥ c)", "relative_intensity": 4, "raman_active": true, "kinetic_energy": "S 47%, Ge 35%, La 18%"}, {"frequency_cm-1": 121, "symmetry": "A1 (∥ c)", "relative_intensity": 32, "raman_active": true, "kinetic_energy": "S 44%, La 35%, Ge 22%"}, {"frequency_cm-1": 123, "symmetry": "E (⊥ c)", "relative_intensity": 2, "raman_active": true, "kinetic_energy": "S 49%, La 38%"}, {"frequency_cm-1": 128, "symmetry": "A2", "relative_intensity": null, "raman_active": false, "kinetic_energy": "S 50%, La 33%, Ge 17%"}, {"frequency_cm-1": 131, "symmetry": "A2", "relative_intensity": null, "raman_active": false, "kinetic_energy": "S 36%, La 33%, Ge 31%"}, {"frequency_cm-1": 133, "symmetry": "E (⊥ c)", "relative_intensity": 2, "raman_active": true, "kinetic_energy": "S 42%, Ge 29%, La 28%"}, {"frequency_cm-1": 134, "symmetry": "E (⊥ c)", "relative_intensity": 7, "raman_active": true, "kinetic_energy": "S 73%, La 21%", "motion": "stretches La–S"}, {"frequency_cm-1": 135, "symmetry": "A1 (∥ c)", "relative_intensity": 2, "raman_active": true, "kinetic_energy": "S 85%", "motion": "stretches La–S"}, {"frequency_cm-1": 144, "symmetry": "E (⊥ c)", "relative_intensity": 1, "raman_active": true, "kinetic_energy": "S 67%, La 24%", "motion": "stretches La–S"}, {"frequency_cm-1": 153, "symmetry": "A2", "relative_intensity": null, "raman_active": false, "kinetic_energy": "S 60%, La 35%"}, {"frequency_cm-1": 159, "symmetry": "E (⊥ c)", "relative_intensity": 2, "raman_active": true, "kinetic_energy": "S 59%, Ge 31%"}, {"frequency_cm-1": 166, "symmetry": "A1 (∥ c)", "relative_intensity": 0, "raman_active": true, "kinetic_energy": "S 85%", "motion": "turns GeS₄ groups"}, {"frequency_cm-1": 169, "symmetry": "A1 (∥ c)", "relative_intensity": 15, "raman_active": true, "kinetic_energy": "S 60%, La 26%", "motion": "stretches La–S"}, {"frequency_cm-1": 171, "symmetry": "E (⊥ c)", "relative_intensity": 19, "raman_active": true, "kinetic_energy": "S 58%, La 23%, Ge 19%"}, {"frequency_cm-1": 178, "symmetry": "E (⊥ c)", "relative_intensity": 13, "raman_active": true, "kinetic_energy": "S 80%", "motion": "stretches La–S"}, {"frequency_cm-1": 179, "symmetry": "A2", "relative_intensity": null, "raman_active": false, "kinetic_energy": "S 58%, La 31%"}, {"frequency_cm-1": 180, "symmetry": "A2", "relative_intensity": null, "raman_active": false, "kinetic_energy": "S 52%, La 24%, Ge 24%"}, {"frequency_cm-1": 182, "symmetry": "E (⊥ c)", "relative_intensity": 4, "raman_active": true, "kinetic_energy": "S 81%", "motion": "turns GeS₄ groups"}, {"frequency_cm-1": 189, "symmetry": "E (⊥ c)", "relative_intensity": 7, "raman_active": true, "kinetic_energy": "S 90%", "motion": "stretches La–S"}, {"frequency_cm-1": 198, "symmetry": "E (⊥ c)", "relative_intensity": 5, "raman_active": true, "kinetic_energy": "S 88%", "motion": "bends GeS₄ groups"}, {"frequency_cm-1": 200, "symmetry": "A1 (∥ c)", "relative_intensity": 4, "raman_active": true, "kinetic_energy": "S 89%", "motion": "stretches La–S"}, {"frequency_cm-1": 203, "symmetry": "A2", "relative_intensity": null, "raman_active": false, "kinetic_energy": "S 89%", "motion": "stretches La–S"}, {"frequency_cm-1": 210, "symmetry": "E (⊥ c)", "relative_intensity": 6, "raman_active": true, "kinetic_energy": "S 87%", "motion": "bends GeS₄ groups"}, {"frequency_cm-1": 215, "symmetry": "A1 (∥ c)", "relative_intensity": 1, "raman_active": true, "kinetic_energy": "S 83%", "motion": "bends GeS₄ groups"}, {"frequency_cm-1": 217, "symmetry": "E (⊥ c)", "relative_intensity": 20, "raman_active": true, "kinetic_energy": "S 84%", "motion": "bends GeS₄ groups"}, {"frequency_cm-1": 219, "symmetry": "A2", "relative_intensity": null, "raman_active": false, "kinetic_energy": "S 94%", "motion": "bends GeS₄ groups"}, {"frequency_cm-1": 224, "symmetry": "E (⊥ c)", "relative_intensity": 8, "raman_active": true, "kinetic_energy": "S 92%", "motion": "bends GeS₄ groups"}, {"frequency_cm-1": 231, "symmetry": "A1 (∥ c)", "relative_intensity": 100, "raman_active": true, "kinetic_energy": "S 74%, Ge 22%", "motion": "bends GeS₄ groups"}, {"frequency_cm-1": 233, "symmetry": "E (⊥ c)", "relative_intensity": 95, "raman_active": true, "kinetic_energy": "S 83%", "motion": "bends GeS₄ groups"}, {"frequency_cm-1": 236, "symmetry": "E (⊥ c)", "relative_intensity": 51, "raman_active": true, "kinetic_energy": "S 81%", "motion": "bends GeS₄ groups"}, {"frequency_cm-1": 238, "symmetry": "A2", "relative_intensity": null, "raman_active": false, "kinetic_energy": "S 92%", "motion": "bends GeS₄ groups"}, {"frequency_cm-1": 242, "symmetry": "A1 (∥ c)", "relative_intensity": 0, "raman_active": true, "kinetic_energy": "S 89%", "motion": "bends GeS₄ groups"}, {"frequency_cm-1": 253, "symmetry": "E (⊥ c)", "relative_intensity": 4, "raman_active": true, "kinetic_energy": "S 85%", "motion": "bends GeS₄ groups"}, {"frequency_cm-1": 255, "symmetry": "A2", "relative_intensity": null, "raman_active": false, "kinetic_energy": "S 89%", "motion": "bends GeS₄ groups"}, {"frequency_cm-1": 262, "symmetry": "E (⊥ c)", "relative_intensity": 2, "raman_active": true, "kinetic_energy": "S 94%", "motion": "bends GeS₄ groups"}, {"frequency_cm-1": 262, "symmetry": "A2", "relative_intensity": null, "raman_active": false, "kinetic_energy": "S 83%", "motion": "bends GeS₄ groups"}, {"frequency_cm-1": 271, "symmetry": "A1 (∥ c)", "relative_intensity": 0, "raman_active": true, "kinetic_energy": "S 93%", "motion": "bends GeS₄ groups"}, {"frequency_cm-1": 280, "symmetry": "E (⊥ c)", "relative_intensity": 18, "raman_active": true, "kinetic_energy": "S 92%", "motion": "bends GeS₄ groups"}, {"frequency_cm-1": 360, "symmetry": "E (⊥ c)", "relative_intensity": 8, "raman_active": true, "kinetic_energy": "S 80%, Ge 20%", "motion": "stretches Ge–S antisymmetrically"}, {"frequency_cm-1": 365, "symmetry": "A2", "relative_intensity": null, "raman_active": false, "kinetic_energy": "S 88%", "motion": "stretches Ge–S"}, {"frequency_cm-1": 366, "symmetry": "E (⊥ c)", "relative_intensity": 47, "raman_active": true, "kinetic_energy": "S 77%, Ge 22%", "motion": "stretches Ge–S antisymmetrically"}, {"frequency_cm-1": 367, "symmetry": "A1 (∥ c)", "relative_intensity": 18, "raman_active": true, "kinetic_energy": "S 95%", "motion": "stretches Ge–S"}, {"frequency_cm-1": 369, "symmetry": "E (⊥ c)", "relative_intensity": 28, "raman_active": true, "kinetic_energy": "S 95%", "motion": "stretches Ge–S"}, {"frequency_cm-1": 372, "symmetry": "A2", "relative_intensity": null, "raman_active": false, "kinetic_energy": "S 78%, Ge 21%", "motion": "stretches Ge–S antisymmetrically"}, {"frequency_cm-1": 375, "symmetry": "E (⊥ c)", "relative_intensity": 2, "raman_active": true, "kinetic_energy": "S 94%", "motion": "stretches Ge–S"}, {"frequency_cm-1": 379, "symmetry": "A1 (∥ c)", "relative_intensity": 20, "raman_active": true, "kinetic_energy": "S 76%, Ge 24%", "motion": "stretches Ge–S antisymmetrically"}, {"frequency_cm-1": 390, "symmetry": "A1 (∥ c)", "relative_intensity": 38, "raman_active": true, "kinetic_energy": "S 74%, Ge 26%", "motion": "stretches Ge–S antisymmetrically"}, {"frequency_cm-1": 392, "symmetry": "A2", "relative_intensity": null, "raman_active": false, "kinetic_energy": "S 74%, Ge 26%", "motion": "stretches Ge–S"}, {"frequency_cm-1": 396, "symmetry": "E (⊥ c)", "relative_intensity": 44, "raman_active": true, "kinetic_energy": "S 70%, Ge 30%", "motion": "stretches Ge–S antisymmetrically"}, {"frequency_cm-1": 397, "symmetry": "E (⊥ c)", "relative_intensity": 0, "raman_active": true, "kinetic_energy": "S 72%, Ge 28%", "motion": "stretches Ge–S antisymmetrically"}, {"frequency_cm-1": 408, "symmetry": "E (⊥ c)", "relative_intensity": 14, "raman_active": true, "kinetic_energy": "S 68%, Ge 32%", "motion": "stretches Ge–S antisymmetrically"}, {"frequency_cm-1": 411, "symmetry": "E (⊥ c)", "relative_intensity": 25, "raman_active": true, "kinetic_energy": "S 66%, Ge 33%", "motion": "stretches Ge–S antisymmetrically"}, {"frequency_cm-1": 412, "symmetry": "A1 (∥ c)", "relative_intensity": 6, "raman_active": true, "kinetic_energy": "S 65%, Ge 35%", "motion": "stretches Ge–S antisymmetrically"}, {"frequency_cm-1": 416, "symmetry": "A2", "relative_intensity": null, "raman_active": false, "kinetic_energy": "S 68%, Ge 32%", "motion": "stretches Ge–S antisymmetrically"}]}, "ground_state": {"method": "r²SCAN", "program": "dft", "energy_above_hull_meV_per_atom": 0, "magnetic_order": "none"}, "notes_on_the_results": {"notes": ["The second strongest line, at 233 cm⁻¹, is 95% as strong as the strongest, so a small error could make them change places.", "The Born charges, as means over directions and each element's atoms, are 4.25 for La, 3.03 for Ge and −2.17 for S. A line's dipole needn't follow from the mean Born charges, since their principal values run from 2.44 to 3.73 for Ge and from −3.21 to −1.13 for S."]}, "run_times": {"this_property": ["r²SCAN DFPT Γ-point phonons, permittivity and Born charges with their ground state (38 atoms, 20 k-points, further k-points of its own for the field's response): 3.9 min on 16 vCPUs (AMD EPYC).", "r²SCAN DFPT Γ-point phonons with their ground state (38 atoms, 112 k-points): 14 min on 16 vCPUs (AMD EPYC).", "Together these used 4.9 vCPU-hours."]}}